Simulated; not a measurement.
{"material": "amorphous Ta₅₀Hf₂₄La₂₀W₆ oxide", "family": "optical oxide films and glasses", "design": {"base": "Ta", "second": "Hf", "second_percent": 24, "third": "La", "third_percent": 20, "fourth": "W", "fourth_percent": 6}, "nominal_atomic_percent": {"Hf": 7.48, "La": 6.23, "O": 68.85, "Ta": 15.58, "W": 1.87}, "method": "One cell of this glass, which learned potentials quenched from the melt and DFT then relaxed. One cell's values scatter about the glass's. Springs kept the hot anions from pairing. So fast a quench leaves more disorder than a real glass has, and the composition may really crystallise or unmix. VASP then calculated the cells in r²SCAN+rVV10 at one k-point, without spin. A cell counts as relaxed if no force is over 0.15 eV/Å. A learned potential proposes how the ions follow a strain or a field, and directions in which it slides are pinned. That can leave one cell's modulus a fifth too high. The moduli are Voigt's averages, an upper bound. Neighbours are counted within 1.32 times the cation's usual distance to its three nearest anions, and their means are over the cations. The mean bond length averages each kind of bond's median. The formation energy is from the elements' crystals and molecules, whose runs had their own cutoff and k-meshes, with no correction. The electrons' responses are plain r²SCAN's. The spectrum is of independent electrons on a finer mesh, with the empty bands raised by HSE06's shift. Tauc's line is fitted where α is 30,000 to 200,000 per cm, and no gap is given where it ends well below the cells' lowest transitions. The index is at 633 nm, from ε∞ in a finite field, with that spectrum's dispersion.", "check_against_measurements": {"summary": "Against measurements on dense films and bulk glasses of oxides and oxynitrides, this method's mean error, and its root-mean-square error in a change, were: density 1% low and 5% (45 cases); Young's modulus 18% low and 21% (29 cases); index 1% high and 3% (34 cases); dielectric constant κ 3% low and 37% (76 cases); Tauc gap 13% low and 23% (31 cases, and 1 with no value). Over amorphous materials of all sorts, they were 1% high and 2% for 50 bond lengths, and 1% high and 13% for 53 coordination numbers. No formation energy or thermal conductivity was compared.", "properties": {"density": {"bar": "met", "least_change_taken_as_resolved": "12%"}, "Young's modulus": {"bar": "missed, with an error in a change of 21% (23% among films), against a bar of 11% and 64% for predicting no change", "least_change_taken_as_resolved": "26%"}, "refractive index": {"bar": "missed, with an error in a change of 4.1% among films, against a bar of 3.5% and 19% for predicting no change", "least_change_taken_as_resolved": "7%"}, "dielectric constant κ": {"bar": "missed, with an error in a change of 37% (45% among films), against a bar of 15% and 90% for predicting no change", "least_change_taken_as_resolved": "57%"}, "Tauc gap": {"bar": "missed, with an error in a change of 23%, against a bar of 9% and 39% for predicting no change", "least_change_taken_as_resolved": "26%"}, "mean bond length": {"bar": "missed, with an error in a change of 2.7% among films, against a bar of 2% and 22% for predicting no change", "least_change_taken_as_resolved": "4%"}, "mean coordination number": {"bar": "missed, with an error in a change of 13% (15% among films), against a bar of 10% and 69% for predicting no change", "least_change_taken_as_resolved": "17%"}}}, "atoms_in_the_cell": {"Hf": 8, "La": 6, "O": 71, "Ta": 16, "W": 2}, "density_g_per_cm3": 7.46, "youngs_modulus_gpa": 74.595, "mean_coordination": 5.875, "mean_bond_length_angstrom": 2.112, "formation_energy_ev_per_atom": -3.267, "static_dielectric_constant": 18.483, "refractive_index": 2.028, "tauc_gap_ev": 4.849, "bulk_modulus_gpa": 63.102, "shear_modulus_gpa": 28.625, "electronic_dielectric_constant": 3.968, "hse06_gap_between_levels_at_gamma_ev": 4.337, "failures": [], "structure_from_the_learned_potential": {"cubic_cell_side_angstrom": 11.476, "positions_angstrom": {"Hf": [[1.389, 0.693, 1.032], [8.73, 2.261, 5.36], [9.863, 7.59, 8.992], [5.489, 1.486, 0.654], [6.943, 9.913, 2.242], [4.407, 9.385, 0.019], [7.679, 1.88, 9.294], [1.063, 8.738, 0.028]], "La": [[1.028, 8.245, 5.491], [11.14, 2.338, 9.461], [1.266, 4.738, 6.738], [9.827, 5.979, 4.172], [0.803, 1.148, 4.765], [9.034, 4.495, 0.589]], "O": [[9.911, 1.895, 3.705], [8.718, 3.678, 9.52], [1.471, 1.553, 10.697], [1.538, 1.985, 2.634], [8.401, 10.469, 6.362], [4.807, 9.785, 2.079], [10.146, 1.005, 6.193], [2.178, 8.386, 7.527], [6.652, 9.338, 4.177], [9.207, 6.179, 7.674], [6.632, 0.208, 1.536], [9.174, 0.856, 10.09], [7.125, 7.691, 6.73], [5.38, 6.25, 9.92], [1.187, 6.751, 0.229], [11.436, 6.264, 5.613], [4.872, 11.214, 10.691], [9.561, 6.833, 11.128], [0.325, 10.49, 5.893], [2.5, 9.976, 1.25], [4.091, 7.394, 0.632], [2.599, 5.113, 2.953], [2.768, 10.307, 4.216], [0.928, 3.599, 4.553], [1.238, 1.972, 7.435], [3.431, 1.568, 0.678], [5.496, 10.061, 6.907], [7.065, 6.174, 0.433], [4.974, 8.981, 9.35], [8.8, 9.305, 10.244], [10.927, 4.315, 10.852], [6.873, 4.892, 7.779], [4.289, 7.846, 3.75], [6.383, 2.354, 10.655], [0.409, 10.784, 11.351], [1.661, 3.873, 9.497], [1.707, 3.935, 0.691], [11.458, 6.339, 9.033], [3.584, 0.127, 8.073], [10.837, 11.248, 8.669], [11.113, 8.615, 1.422], [2.751, 8.886, 10.316], [11.209, 8.884, 10.009], [3.761, 2.32, 9.227], [5.233, 5.525, 2.294], [4.215, 4.265, 11.378], [11.431, 11.075, 2.771], [4.656, 7.02, 7.526], [10.72, 3.817, 7.715], [9.489, 10.91, 0.803], [5.653, 2.918, 2.033], [8.414, 2.355, 1.314], [7.679, 7.368, 9.437], [7.937, 4.863, 2.913], [11.018, 1.655, 1.007], [1.798, 8.066, 3.063], [8.092, 2.437, 7.333], [9.055, 4.19, 5.637], [10.235, 8.812, 7.427], [6.653, 0.305, 8.589], [2.762, 6.246, 5.432], [10.953, 4.743, 2.407], [2.551, 6.211, 9.376], [8.485, 8.548, 1.761], [5.21, 4.82, 4.707], [7.011, 2.54, 4.407], [10.308, 8.474, 4.123], [6.422, 8.984, 0.335], [8.682, 10.906, 3.088], [3.385, 3.594, 6.959], [3.14, 1.241, 5.725]], "Ta": [[1.159, 3.911, 2.611], [10.305, 10.681, 6.954], [5.097, 10.822, 8.749], [2.884, 2.952, 10.769], [6.34, 6.558, 8.279], [0.888, 5.465, 10.405], [7.991, 7.813, 11.426], [5.088, 5.866, 0.372], [6.361, 3.985, 3.356], [8.907, 4.357, 7.664], [10.179, 9.605, 2.651], [3.884, 5.981, 4.011], [3.335, 7.736, 8.738], [10.147, 10.613, 10.493], [6.934, 9.372, 6.005], [9.517, 1.093, 1.999]], "W": [[3.18, 9.18, 2.975], [3.017, 1.905, 7.362]]}}, "structure_relaxed_by_dft": {"cubic_cell_side_angstrom": 11.402, "positions_angstrom": {"Hf": [[1.29, 0.652, 1.082], [8.612, 2.158, 5.338], [9.787, 7.504, 8.9], [5.48, 1.347, 0.727], [6.978, 9.819, 2.232], [4.418, 9.334, 11.369], [7.572, 1.891, 9.314], [1.08, 8.639, 0.023]], "La": [[1.094, 8.241, 5.393], [11.041, 2.287, 9.41], [1.284, 4.79, 6.804], [9.733, 5.946, 4.246], [0.853, 1.161, 4.762], [9.014, 4.532, 0.661]], "O": [[9.625, 1.8, 3.582], [8.609, 3.662, 9.493], [1.414, 1.537, 10.686], [1.445, 1.996, 2.606], [8.331, 10.575, 6.305], [4.851, 9.972, 2.006], [10.174, 1.067, 6.13], [2.158, 8.325, 7.47], [6.621, 9.301, 4.153], [9.107, 6.136, 7.539], [6.987, 0.27, 1.509], [9.028, 0.795, 10.09], [7.108, 7.738, 6.726], [5.228, 6.382, 9.837], [1.284, 6.663, 0.201], [11.4, 6.267, 5.612], [4.874, 11.172, 10.638], [9.548, 6.789, 11.043], [0.364, 10.444, 5.873], [2.531, 9.877, 1.186], [4.094, 7.43, 0.791], [2.6, 5.095, 2.914], [2.845, 10.216, 4.185], [0.916, 3.61, 4.536], [1.234, 2.032, 7.332], [3.405, 1.512, 0.714], [5.409, 10.08, 6.814], [6.999, 6.114, 0.392], [4.972, 8.979, 9.247], [8.718, 9.21, 10.151], [10.848, 4.253, 10.774], [6.781, 4.841, 7.735], [4.434, 7.836, 3.639], [6.212, 2.316, 10.655], [0.41, 10.665, 11.277], [1.659, 3.781, 9.436], [1.68, 3.906, 0.672], [11.364, 6.249, 8.954], [3.403, 0.098, 8.021], [10.769, 11.211, 8.631], [11.068, 8.454, 1.405], [2.773, 8.737, 10.236], [11.137, 8.8, 9.925], [3.756, 2.253, 9.176], [5.212, 5.431, 2.256], [4.148, 4.299, 11.266], [0.159, 10.886, 2.775], [4.65, 7.004, 7.377], [10.641, 3.821, 7.711], [9.443, 10.678, 0.844], [5.494, 2.779, 2.104], [8.223, 2.483, 1.205], [7.644, 7.249, 9.392], [7.858, 4.795, 2.962], [10.77, 1.517, 1.011], [1.915, 7.988, 3.003], [8.052, 2.367, 7.335], [8.972, 4.083, 5.61], [10.083, 8.804, 7.381], [6.502, 0.432, 8.466], [2.775, 6.294, 5.365], [10.862, 4.781, 2.412], [2.501, 6.091, 9.167], [8.432, 8.381, 1.8], [5.159, 4.802, 4.696], [6.861, 2.46, 4.448], [10.283, 8.411, 4.127], [6.418, 8.945, 0.33], [8.685, 10.739, 3.135], [3.404, 3.647, 6.961], [3.186, 1.289, 5.672]], "Ta": [[1.134, 3.926, 2.616], [10.248, 10.656, 6.905], [4.986, 10.817, 8.646], [2.889, 2.874, 10.748], [6.31, 6.544, 8.187], [0.907, 5.368, 10.331], [7.968, 7.754, 11.362], [5.033, 5.879, 0.367], [6.269, 3.905, 3.363], [8.821, 4.298, 7.619], [10.215, 9.535, 2.633], [3.889, 5.992, 3.948], [3.341, 7.642, 8.646], [10.086, 10.5, 10.42], [6.893, 9.411, 5.973], [9.146, 1.049, 1.886]], "W": [[3.277, 9.137, 2.897], [3.02, 1.948, 7.319]]}}, "run_times": ["melt and quench on the learned potential PET-MAD-S 1.6 (with VASP's single points, to correct its pressure), 6 runs (99 to 103 atoms): 8,331 to 12,236 s each on 4 vCPUs (AMD EPYC, Intel Xeon).", "r²SCAN+rVV10 relaxation in VASP, 6 runs (99 to 103 atoms): 884 to 3,566 s each on 16 vCPUs (AMD EPYC, Intel Xeon).", "r²SCAN response to a field in VASP, 4 runs (99 to 103 atoms): 3,490 to 5,234 s each on 16 vCPUs (AMD EPYC).", "r²SCAN+rVV10 force constants in VASP, 4 runs (99 to 103 atoms): 1,053 to 2,191 s each on 16 vCPUs (AMD EPYC).", "r²SCAN+rVV10 elastic constants in VASP, 6 runs (99 to 103 atoms): 1,412 to 3,315 s each on 16 vCPUs (AMD EPYC).", "HSE06 levels in VASP, 4 runs (99 to 103 atoms): 415 to 577 s each on 16 vCPUs (AMD EPYC, Intel Xeon).", "r²SCAN optical spectrum in VASP, 4 runs (99 to 103 atoms): 941 to 1,799 s each on 16 vCPUs (AMD EPYC, Intel Xeon)."]}